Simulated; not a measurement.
{"material": "amorphous HfO₂ on 3C-SiC", "family": "amorphous insulators on silicon, germanium and other cubic channels", "design": {"channel": "3C-SiC", "host": "Hf", "guest": "Hf", "share": 0.1, "nitrogen": 0}, "what": "one periodic stack of amorphous HfO₂ and 3C-SiC(001), with two interfaces", "formula": "Hf26C60O72Si70", "method": "A stack is periodic, with two abrupt interfaces on 3C-SiC(001), and has no native oxide, interlayer, hydrogen or fixed charge. Both of the channel's faces end in Si. The insulator has just enough extra anions to take the electrons of the faces' cut bonds. The insulator was melted and quenched between the faces by the learned potential PET-MAD, with every mass set to 25 u, under restraints that keep the channel whole, its back bonds free of anions, the anions apart and the film unpolarised. Then r²SCAN relaxed it for up to about eight steps at one k-point, with the channel's inner planes held, and lined up the two sides by the potentials at their atoms. The insulator's edges are medians over 6 cells of the glass alone, which PET-MAD quenched and r²SCAN relaxed. They are from PBE0 with 1/ε∞ of exact exchange, in one snapshot of PET-MAD's zero-point and 300 K vibrations. The channel's edges are HSE06's at r²SCAN's lattice, with the valence edge raised as spin–orbit coupling raises r²SCAN's. The code is our DFT code, but for the channel's lattice and spin–orbit shift and the glass's ε∞, which are VASP's.", "check_against_measurements": {"summary": "This method failed its check, against internal photoemission from one group on 12 channels and photoemission from seven groups on silicon. Between channels, a change in the insulator's conduction edge over the channel's valence edge was 0.68 eV off (root mean square), where 0.5 was allowed and predicting no change gives 0.70. A change of insulator was 0.69 eV off for electrons, against 0.64, and 0.87 for holes, against 0.92. Without silica, both were about twice as far off as predicting no change. Against internal photoemission, the conduction edges of insulators other than silica lay 0.5 eV too low on silicon, on average, and 0.5 eV too high on germanium. Barriers for holes were 0.7 eV too high on average, and Al₂O₃'s and HfO₂'s on silicon 0.9 to 2.3 eV too high. Nine of the alloy channels weren't compared, SiGe among them. The channel's gap, which the barrier for electrons subtracts, is unchecked, as are the density, the permittivity and the bonds.", "properties": {}}, "caveats": ["The potential feels no long-range field, and it sets where the ions near the interface end up, and so the interface's dipole. Melting eight pairs again in r²SCAN moved their mean barriers by up to 0.7 eV, and the standard errors leave that out.", "A stack has a gap if r²SCAN gives it over 0.3 eV at its one k-point. The others are averaged in, and the mean is unsound if they are the majority.", "By our own rule, a cell is partly crystallised if its cations' strongest Bragg peak is over half a perfect crystal's. Glassy ones have 0.15 to 0.4 of it, and some lie between.", "The hybrid's gaps of these glasses can miss those of real films by about 2 eV either way. Silica's is 9.9 eV against a measured 8.9 (Afanas'ev and Stesmans, 2000)."], "this_stack": {"electron_barrier_ev": 2.297, "hole_barrier_ev": 1.714, "r2scan_gap_at_one_k_point_ev": 2.403}, "mean_of_all_stacks": {"electron_barrier_ev": 2.367, "hole_barrier_ev": 1.643, "percent_with_a_gap": 100.0}, "partly_crystallised": false, "strongest_bragg_peak_of_the_cations": 0.363, "mean_atom_of_the_channel_faces": {"bonds_to_insulator_anions": 2.05, "bonds_to_insulator_cations": 0.0, "bonds_along_the_face": 0.0, "share_with_under_four_bonds": 0.0}, "largest_force_left_ev_angstrom": 0.234, "quench_ps": 13.8, "structure_from_learned_potential": {"lattice_angstrom": [[8.708, 4.354, 0.0], [-4.354, 8.708, 0.0], [0.0, 0.0, 29.252]], "sites_fractional": [["Si", 0.0036, 0.9993, 0.4389], ["Si", 0.284, 0.0884, 0.4471], ["Si", 0.1922, 0.3951, 0.4421], ["Si", 0.4713, 0.499, 0.4535], ["Si", 0.3761, 0.791, 0.4495], ["Si", 0.7146, 0.9214, 0.4528], ["Si", 0.6288, 0.2242, 0.4533], ["Si", 0.9148, 0.3013, 0.4405], ["Si", 0.8225, 0.5963, 0.4454], ["Si", 0.0995, 0.6989, 0.4398], ["C", 0.2523, 0.2442, 0.4091], ["C", 0.3478, 0.9448, 0.4103], ["C", 0.4424, 0.6479, 0.4122], ["C", 0.5528, 0.3584, 0.4141], ["C", 0.6487, 0.0584, 0.4139], ["C", 0.7439, 0.7519, 0.4156], ["C", 0.8556, 0.4513, 0.4059], ["C", 0.9539, 0.1497, 0.4047], ["C", 0.0487, 0.8476, 0.4048], ["C", 0.1486, 0.5468, 0.406], ["Si", 0.1041, 0.1993, 0.37], ["Si", 0.2018, 0.8992, 0.3705], ["Si", 0.3007, 0.5992, 0.3714], ["Si", 0.4044, 0.2995, 0.3737], ["Si", 0.4998, 0.0005, 0.3745], ["Si", 0.5955, 0.6995, 0.3752], ["Si", 0.6985, 0.4031, 0.3726], ["Si", 0.7977, 0.1014, 0.3717], ["Si", 0.8948, 0.7994, 0.3716], ["Si", 0.0012, 0.5, 0.3693], ["C", 0.15, 0.05, 0.3349], ["C", 0.45, 0.15, 0.3349], ["C", 0.35, 0.45, 0.3349], ["C", 0.65, 0.55, 0.3349], ["C", 0.55, 0.85, 0.3349], ["C", 0.85, 0.95, 0.3349], ["C", 0.75, 0.25, 0.3349], ["C", 0.05, 0.35, 0.3349], ["C", 0.95, 0.65, 0.3349], ["C", 0.25, 0.75, 0.3349], ["Si", 0.0, 0.0, 0.2977], ["Si", 0.3, 0.1, 0.2977], ["Si", 0.2, 0.4, 0.2977], ["Si", 0.5, 0.5, 0.2977], ["Si", 0.4, 0.8, 0.2977], ["Si", 0.7, 0.9, 0.2977], ["Si", 0.6, 0.2, 0.2977], ["Si", 0.9, 0.3, 0.2977], ["Si", 0.8, 0.6, 0.2977], ["Si", 0.1, 0.7, 0.2977], ["C", 0.25, 0.25, 0.2605], ["C", 0.35, 0.95, 0.2605], ["C", 0.45, 0.65, 0.2605], ["C", 0.55, 0.35, 0.2605], ["C", 0.65, 0.05, 0.2605], ["C", 0.75, 0.75, 0.2605], ["C", 0.85, 0.45, 0.2605], ["C", 0.95, 0.15, 0.2605], ["C", 0.05, 0.85, 0.2605], ["C", 0.15, 0.55, 0.2605], ["Si", 0.1, 0.2, 0.2233], ["Si", 0.2, 0.9, 0.2233], ["Si", 0.3, 0.6, 0.2233], ["Si", 0.4, 0.3, 0.2233], ["Si", 0.5, 1.0, 0.2233], ["Si", 0.6, 0.7, 0.2233], ["Si", 0.7, 0.4, 0.2233], ["Si", 0.8, 0.1, 0.2233], ["Si", 0.9, 0.8, 0.2233], ["Si", 1.0, 0.5, 0.2233], ["C", 0.15, 0.05, 0.1861], ["C", 0.45, 0.15, 0.1861], ["C", 0.35, 0.45, 0.1861], ["C", 0.65, 0.55, 0.1861], ["C", 0.55, 0.85, 0.1861], ["C", 0.85, 0.95, 0.1861], ["C", 0.75, 0.25, 0.1861], ["C", 0.05, 0.35, 0.1861], ["C", 0.95, 0.65, 0.1861], ["C", 0.25, 0.75, 0.1861], ["Si", 0.0, 0.0, 0.1488], ["Si", 0.3, 0.1, 0.1488], ["Si", 0.2, 0.4, 0.1488], ["Si", 0.5, 0.5, 0.1488], ["Si", 0.4, 0.8, 0.1488], ["Si", 0.7, 0.9, 0.1488], ["Si", 0.6, 0.2, 0.1488], ["Si", 0.9, 0.3, 0.1488], ["Si", 0.8, 0.6, 0.1488], ["Si", 0.1, 0.7, 0.1488], ["C", 0.25, 0.25, 0.1116], ["C", 0.35, 0.95, 0.1116], ["C", 0.45, 0.65, 0.1116], ["C", 0.55, 0.35, 0.1116], ["C", 0.65, 0.05, 0.1116], ["C", 0.75, 0.75, 0.1116], ["C", 0.85, 0.45, 0.1116], ["C", 0.95, 0.15, 0.1116], ["C", 0.05, 0.85, 0.1116], ["C", 0.15, 0.55, 0.1116], ["Si", 0.0989, 0.2045, 0.0759], ["Si", 0.1984, 0.9027, 0.0755], ["Si", 0.2983, 0.6002, 0.0709], ["Si", 0.399, 0.3009, 0.0739], ["Si", 0.5011, 0.9975, 0.076], ["Si", 0.5964, 0.6959, 0.0725], ["Si", 0.6973, 0.4002, 0.0736], ["Si", 0.7997, 0.0998, 0.0762], ["Si", 0.8999, 0.8012, 0.0744], ["Si", 0.0026, 0.5041, 0.073], ["C", 0.1472, 0.0559, 0.0402], ["C", 0.453, 0.1464, 0.0398], ["C", 0.3435, 0.4447, 0.0313], ["C", 0.6424, 0.5439, 0.0317], ["C", 0.549, 0.85, 0.0374], ["C", 0.8473, 0.9533, 0.0387], ["C", 0.7507, 0.247, 0.0388], ["C", 0.0494, 0.3515, 0.0367], ["C", 0.9524, 0.655, 0.0338], ["C", 0.2466, 0.759, 0.0358], ["Si", 0.9934, 0.0206, 0.0041], ["Si", 0.3003, 0.1001, 0.0053], ["Si", 0.1928, 0.3735, 0.9931], ["Si", 0.4951, 0.4577, 0.9902], ["Si", 0.3946, 0.8243, 0.0], ["Si", 0.7013, 0.8947, 0.0017], ["Si", 0.6066, 0.1798, 0.0032], ["Si", 0.8959, 0.3039, 0.0033], ["Si", 0.7981, 0.6018, 0.9996], ["Si", 0.0925, 0.7412, 0.9965], ["Hf", 0.8841, 0.5737, 0.544], ["O", 0.6601, 0.9649, 0.5052], ["O", 0.8866, 0.0089, 0.8491], ["O", 0.5751, 0.5941, 0.8009], ["O", 0.1245, 0.4275, 0.9456], ["Hf", 0.1305, 0.0655, 0.5944], ["O", 0.8555, 0.7659, 0.5521], ["O", 0.3827, 0.8267, 0.7842], ["Hf", 0.9668, 0.3879, 0.8984], ["Hf", 0.7757, 0.1396, 0.6434], ["O", 0.0654, 0.8536, 0.6157], ["Hf", 0.5798, 0.8561, 0.6542], ["Hf", 0.2458, 0.7611, 0.6279], ["O", 0.035, 0.8878, 0.9743], ["O", 0.2959, 0.9374, 0.5865], ["O", 0.6545, 0.039, 0.9746], ["O", 0.9184, 0.5819, 0.6627], ["O", 0.5648, 0.2564, 0.5029], ["Hf", 0.2366, 0.8587, 0.7383], ["O", 0.0644, 0.5001, 0.5588], ["Hf", 0.2389, 0.4456, 0.5873], ["O", 0.2567, 0.2283, 0.9739], ["O", 0.8522, 0.4492, 0.9715], ["O", 0.008, 0.1161, 0.78], ["Hf", 0.6047, 0.2935, 0.5686], ["Hf", 0.6612, 0.2254, 0.7401], ["O", 0.7911, 0.9316, 0.6214], ["O", 0.5557, 0.8321, 0.5848], ["O", 0.6685, 0.323, 0.6408], ["O", 0.0824, 0.2567, 0.867], ["O", 0.0104, 0.0427, 0.5439], ["O", 0.7818, 0.1698, 0.5742], ["Hf", 0.0958, 0.072, 0.8442], ["O", 0.7745, 0.5148, 0.4901], ["O", 0.4312, 0.7336, 0.9571], ["Hf", 0.9181, 0.8055, 0.6635], ["O", 0.4261, 0.4846, 0.9401], ["O", 0.8394, 0.7312, 0.7961], ["Hf", 0.7528, 0.5188, 0.7898], ["Hf", 0.393, 0.9342, 0.8473], ["O", 0.7092, 0.0574, 0.7802], ["O", 0.7183, 0.5147, 0.5816], ["Hf", 0.8271, 0.9678, 0.5501], ["O", 0.9672, 0.6552, 0.4707], ["O", 0.3711, 0.0936, 0.493], ["O", 0.3451, 0.9684, 0.9756], ["Hf", 0.09, 0.5332, 0.705], ["O", 0.113, 0.7501, 0.692], ["O", 0.9475, 0.163, 0.9751], ["O", 0.79, 0.2425, 0.4702], ["O", 0.3158, 0.656, 0.5736], ["O", 0.6902, 0.4518, 0.726], ["O", 0.6317, 0.0446, 0.6826], ["O", 0.9104, 0.5189, 0.8487], ["O", 0.2085, 0.6265, 0.7588], ["Hf", 0.0409, 0.6448, 0.8088], ["O", 0.1442, 0.3288, 0.719], ["O", 0.5326, 0.5609, 0.4998], ["O", 0.5199, 0.1209, 0.5864], ["O", 0.4649, 0.2309, 0.7301], ["O", 0.1966, 0.5955, 0.8519], ["Hf", 0.7049, 0.5239, 0.6606], ["Hf", 0.2988, 0.2472, 0.7634], ["O", 0.1349, 0.0447, 0.4676], ["O", 0.9583, 0.5244, 0.7587], ["O", 0.8393, 0.2295, 0.7045], ["Hf", 0.4555, 0.9797, 0.5426], ["O", 0.2135, 0.2479, 0.593], ["O", 0.3751, 0.835, 0.6779], ["O", 0.994, 0.1201, 0.6441], ["Hf", 0.3066, 0.6278, 0.9148], ["Hf", 0.5201, 0.6269, 0.5648], ["O", 0.5414, 0.6289, 0.6387], ["O", 0.0512, 0.3498, 0.4695], ["O", 0.9253, 0.9451, 0.7142], ["O", 0.2131, 0.5432, 0.6472], ["O", 0.8043, 0.2702, 0.895], ["O", 0.2864, 0.0915, 0.8091], ["O", 0.3216, 0.44, 0.4734], ["O", 0.2145, 0.0519, 0.7182], ["O", 0.142, 0.6781, 0.9491], ["Hf", 0.7234, 0.1454, 0.8495], ["O", 0.4155, 0.7298, 0.8652], ["O", 0.7512, 0.7504, 0.974], ["O", 0.8759, 0.9496, 0.4711], ["O", 0.5673, 0.3122, 0.973], ["O", 0.5515, 0.0506, 0.8644], ["Hf", 0.8737, 0.9289, 0.7824], ["O", 0.2265, 0.7446, 0.4711], ["O", 0.4591, 0.8189, 0.4954], ["Hf", 0.3753, 0.6103, 0.8068], ["O", 0.7249, 0.745, 0.6851], ["O", 0.4466, 0.4273, 0.5768], ["O", 0.706, 0.3123, 0.8037], ["O", 0.2192, 0.9508, 0.8801], ["Hf", 0.0305, 0.1483, 0.7129], ["O", 0.3446, 0.4079, 0.7979], ["O", 0.0833, 0.8515, 0.7922]]}, "structure_after_r2scan": {"lattice_angstrom": [[8.708, 4.354, 0.0], [-4.354, 8.708, 0.0], [0.0, 0.0, 29.252]], "sites_fractional": [["Si", 0.0009, 0.0015, 0.4382], ["Si", 0.2841, 0.0809, 0.4512], ["Si", 0.1942, 0.3961, 0.4435], ["Si", 0.4721, 0.4996, 0.4497], ["Si", 0.3915, 0.7963, 0.4414], ["Si", 0.7016, 0.8981, 0.4545], ["Si", 0.6318, 0.2056, 0.4522], ["Si", 0.9122, 0.3045, 0.4419], ["Si", 0.8252, 0.6057, 0.4493], ["Si", 0.1156, 0.7043, 0.441], ["C", 0.2528, 0.2432, 0.4116], ["C", 0.3459, 0.9506, 0.4082], ["C", 0.4449, 0.6448, 0.408], ["C", 0.5528, 0.3502, 0.4157], ["C", 0.6542, 0.0507, 0.4141], ["C", 0.7508, 0.748, 0.4147], ["C", 0.8543, 0.4564, 0.4096], ["C", 0.9494, 0.1545, 0.4057], ["C", 0.0534, 0.8484, 0.4057], ["C", 0.152, 0.5481, 0.4071], ["Si", 0.1038, 0.1993, 0.3711], ["Si", 0.2017, 0.9012, 0.3699], ["Si", 0.3004, 0.5985, 0.37], ["Si", 0.4027, 0.2976, 0.3743], ["Si", 0.5013, 0.0021, 0.3739], ["Si", 0.6001, 0.6976, 0.3738], ["Si", 0.6993, 0.4026, 0.3737], ["Si", 0.7975, 0.1002, 0.3719], ["Si", 0.898, 0.7988, 0.3722], ["Si", 0.0011, 0.5017, 0.3706], ["C", 0.15, 0.05, 0.3349], ["C", 0.45, 0.15, 0.3349], ["C", 0.35, 0.45, 0.3349], ["C", 0.65, 0.55, 0.3349], ["C", 0.55, 0.85, 0.3349], ["C", 0.85, 0.95, 0.3349], ["C", 0.75, 0.25, 0.3349], ["C", 0.05, 0.35, 0.3349], ["C", 0.95, 0.65, 0.3349], ["C", 0.25, 0.75, 0.3349], ["Si", 0.0, 0.0, 0.2977], ["Si", 0.3, 0.1, 0.2977], ["Si", 0.2, 0.4, 0.2977], ["Si", 0.5, 0.5, 0.2977], ["Si", 0.4, 0.8, 0.2977], ["Si", 0.7, 0.9, 0.2977], ["Si", 0.6, 0.2, 0.2977], ["Si", 0.9, 0.3, 0.2977], ["Si", 0.8, 0.6, 0.2977], ["Si", 0.1, 0.7, 0.2977], ["C", 0.25, 0.25, 0.2605], ["C", 0.35, 0.95, 0.2605], ["C", 0.45, 0.65, 0.2605], ["C", 0.55, 0.35, 0.2605], ["C", 0.65, 0.05, 0.2605], ["C", 0.75, 0.75, 0.2605], ["C", 0.85, 0.45, 0.2605], ["C", 0.95, 0.15, 0.2605], ["C", 0.05, 0.85, 0.2605], ["C", 0.15, 0.55, 0.2605], ["Si", 0.1, 0.2, 0.2233], ["Si", 0.2, 0.9, 0.2233], ["Si", 0.3, 0.6, 0.2233], ["Si", 0.4, 0.3, 0.2233], ["Si", 0.5, 1.0, 0.2233], ["Si", 0.6, 0.7, 0.2233], ["Si", 0.7, 0.4, 0.2233], ["Si", 0.8, 0.1, 0.2233], ["Si", 0.9, 0.8, 0.2233], ["Si", 1.0, 0.5, 0.2233], ["C", 0.15, 0.05, 0.1861], ["C", 0.45, 0.15, 0.1861], ["C", 0.35, 0.45, 0.1861], ["C", 0.65, 0.55, 0.1861], ["C", 0.55, 0.85, 0.1861], ["C", 0.85, 0.95, 0.1861], ["C", 0.75, 0.25, 0.1861], ["C", 0.05, 0.35, 0.1861], ["C", 0.95, 0.65, 0.1861], ["C", 0.25, 0.75, 0.1861], ["Si", 0.0, 0.0, 0.1488], ["Si", 0.3, 0.1, 0.1488], ["Si", 0.2, 0.4, 0.1488], ["Si", 0.5, 0.5, 0.1488], ["Si", 0.4, 0.8, 0.1488], ["Si", 0.7, 0.9, 0.1488], ["Si", 0.6, 0.2, 0.1488], ["Si", 0.9, 0.3, 0.1488], ["Si", 0.8, 0.6, 0.1488], ["Si", 0.1, 0.7, 0.1488], ["C", 0.25, 0.25, 0.1116], ["C", 0.35, 0.95, 0.1116], ["C", 0.45, 0.65, 0.1116], ["C", 0.55, 0.35, 0.1116], ["C", 0.65, 0.05, 0.1116], ["C", 0.75, 0.75, 0.1116], ["C", 0.85, 0.45, 0.1116], ["C", 0.95, 0.15, 0.1116], ["C", 0.05, 0.85, 0.1116], ["C", 0.15, 0.55, 0.1116], ["Si", 0.0987, 0.2038, 0.0756], ["Si", 0.1996, 0.901, 0.075], ["Si", 0.2991, 0.6001, 0.071], ["Si", 0.3988, 0.3008, 0.074], ["Si", 0.5013, 0.9979, 0.076], ["Si", 0.5965, 0.6965, 0.0727], ["Si", 0.6973, 0.4, 0.0734], ["Si", 0.8, 0.0997, 0.0756], ["Si", 0.9012, 0.8002, 0.0738], ["Si", 0.003, 0.5033, 0.0728], ["C", 0.1473, 0.0543, 0.0405], ["C", 0.4532, 0.1467, 0.0404], ["C", 0.3426, 0.4449, 0.0323], ["C", 0.6411, 0.5455, 0.0327], ["C", 0.5501, 0.851, 0.038], ["C", 0.8487, 0.9522, 0.0385], ["C", 0.7506, 0.2467, 0.0386], ["C", 0.0495, 0.3509, 0.0369], ["C", 0.955, 0.6539, 0.0336], ["C", 0.2511, 0.7573, 0.035], ["Si", 0.9957, 0.0162, 0.0039], ["Si", 0.3006, 0.1003, 0.0066], ["Si", 0.1927, 0.3728, 0.9937], ["Si", 0.4944, 0.461, 0.9919], ["Si", 0.3999, 0.8266, 0.9992], ["Si", 0.7016, 0.8949, 0.0019], ["Si", 0.6054, 0.1818, 0.0034], ["Si", 0.8961, 0.3045, 0.0026], ["Si", 0.7981, 0.5999, 0.0001], ["Si", 0.0991, 0.7349, 0.9951], ["Hf", 0.9646, 0.5315, 0.5397], ["O", 0.703, 0.8939, 0.513], ["O", 0.965, 0.9449, 0.841], ["O", 0.6486, 0.5238, 0.7962], ["O", 0.118, 0.4103, 0.9448], ["Hf", 0.2011, 0.0174, 0.5818], ["O", 0.938, 0.6986, 0.5734], ["O", 0.4637, 0.7646, 0.7804], ["Hf", 0.0404, 0.3242, 0.8882], ["Hf", 0.8591, 0.0868, 0.6388], ["O", 0.1573, 0.8165, 0.6139], ["Hf", 0.6654, 0.8017, 0.6501], ["Hf", 0.3355, 0.7172, 0.6222], ["O", 0.0399, 0.8828, 0.9739], ["O", 0.3733, 0.9011, 0.5838], ["O", 0.6532, 0.0399, 0.9756], ["O", 0.0062, 0.5175, 0.6551], ["O", 0.583, 0.1602, 0.5032], ["Hf", 0.3206, 0.7941, 0.7326], ["O", 0.1482, 0.4716, 0.5539], ["Hf", 0.3248, 0.4028, 0.5781], ["O", 0.2599, 0.2286, 0.9752], ["O", 0.8459, 0.4492, 0.975], ["O", 0.093, 0.0574, 0.7737], ["Hf", 0.6926, 0.2418, 0.5626], ["Hf", 0.7381, 0.163, 0.7326], ["O", 0.859, 0.8838, 0.6197], ["O", 0.6145, 0.7869, 0.583], ["O", 0.7483, 0.2642, 0.6345], ["O", 0.1613, 0.1809, 0.8652], ["O", 0.0732, 0.9432, 0.5382], ["O", 0.8597, 0.1042, 0.567], ["Hf", 0.1727, 0.9988, 0.8386], ["O", 0.7799, 0.567, 0.5014], ["O", 0.4515, 0.7544, 0.9537], ["Hf", 0.0026, 0.7394, 0.6522], ["O", 0.4224, 0.501, 0.9437], ["O", 0.9161, 0.6734, 0.7877], ["Hf", 0.8297, 0.457, 0.7817], ["Hf", 0.4781, 0.872, 0.8413], ["O", 0.7894, 0.9961, 0.7729], ["O", 0.8152, 0.4347, 0.5748], ["Hf", 0.8851, 0.9003, 0.5484], ["O", 0.9849, 0.656, 0.4735], ["O", 0.3515, 0.0512, 0.5012], ["O", 0.3426, 0.9698, 0.9765], ["Hf", 0.1789, 0.4725, 0.6981], ["O", 0.1964, 0.6884, 0.6855], ["O", 0.9497, 0.1597, 0.9763], ["O", 0.7828, 0.2663, 0.475], ["O", 0.4046, 0.611, 0.5692], ["O", 0.7689, 0.3922, 0.718], ["O", 0.712, 0.9966, 0.6801], ["O", 0.9862, 0.4516, 0.8369], ["O", 0.2915, 0.5663, 0.7541], ["Hf", 0.1145, 0.587, 0.8002], ["O", 0.2287, 0.2682, 0.7145], ["O", 0.5407, 0.5689, 0.4925], ["O", 0.5957, 0.0816, 0.5868], ["O", 0.5395, 0.1811, 0.7319], ["O", 0.2582, 0.5599, 0.8487], ["Hf", 0.7961, 0.465, 0.654], ["Hf", 0.3703, 0.1899, 0.763], ["O", 0.1263, 0.0606, 0.4666], ["O", 0.0373, 0.4691, 0.7486], ["O", 0.9248, 0.1706, 0.6996], ["Hf", 0.5156, 0.9674, 0.5383], ["O", 0.2776, 0.2077, 0.5812], ["O", 0.4629, 0.774, 0.6747], ["O", 0.0777, 0.0753, 0.6354], ["Hf", 0.3298, 0.6515, 0.9108], ["Hf", 0.6117, 0.5822, 0.5575], ["O", 0.6385, 0.5721, 0.63], ["O", 0.0473, 0.3592, 0.4723], ["O", 0.0096, 0.8861, 0.7045], ["O", 0.302, 0.4852, 0.6402], ["O", 0.8749, 0.2146, 0.8868], ["O", 0.3648, 0.0293, 0.808], ["O", 0.3275, 0.4377, 0.4741], ["O", 0.2987, 0.9887, 0.7154], ["O", 0.1599, 0.6676, 0.9491], ["Hf", 0.8046, 0.0836, 0.8411], ["O", 0.4953, 0.6746, 0.8626], ["O", 0.7518, 0.75, 0.9753], ["O", 0.8753, 0.9502, 0.4694], ["O", 0.563, 0.3149, 0.9737], ["O", 0.636, 0.9885, 0.8577], ["Hf", 0.9541, 0.8694, 0.7723], ["O", 0.2519, 0.75, 0.4701], ["O", 0.5232, 0.8507, 0.4699], ["Hf", 0.4516, 0.5497, 0.8071], ["O", 0.8117, 0.6856, 0.6796], ["O", 0.5374, 0.3816, 0.565], ["O", 0.7897, 0.2504, 0.7956], ["O", 0.2941, 0.8627, 0.8742], ["Hf", 0.1172, 0.0864, 0.7053], ["O", 0.4035, 0.3488, 0.8], ["O", 0.1612, 0.7949, 0.785]]}, "definitions": "The barrier for holes is the channel's valence edge less the insulator's, and that for electrons is the insulator's conduction edge less the channel's. By our own rule, the glass's valence edge passes over one filled level for every 20 anions, which in oxides usually puts it 0.2 to 0.7 eV under the highest, and with nitrogen can put it further. Its conduction edge passes over up to as many empty levels that are spread over fewer than ten atoms.", "run_times": ["r²SCAN and HSE06 on the channel's crystal in our DFT code (8 atoms): 9 s on 16 vCPUs (AMD EPYC).", "melt, quench and vibrations of the glass with PET-MAD, 6 runs (99 atoms): 858 to 1,550 s each on 4 vCPUs (AMD EPYC, Intel Xeon).", "r²SCAN relaxation of the glass in our DFT code, 6 runs (99 atoms): 121 to 575 s each on 16 vCPUs (AMD EPYC, Intel Xeon).", "levels of the glass in our DFT code, once with HSE06 and twice with dielectric-dependent PBE0, 6 runs (99 atoms): 457 to 883 s each on 16 vCPUs (AMD EPYC, Intel Xeon).", "melt and quench of the insulator on the channel with PET-MAD, 10 runs (228 atoms): 994 to 1,746 s each on 16 vCPUs (AMD EPYC).", "r²SCAN relaxation of the stack in our DFT code, 10 runs (228 atoms): 122 to 511 s each on 16 vCPUs (AMD EPYC, Intel Xeon)."]}